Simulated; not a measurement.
{"what": "the Si 2p and O 1s XPS lines at a defect", "defect": "a vacancy of O", "place": "5.4 Å into the amorphous SiO₂ from interface 2, Si(001) under SiO₂", "stack": "SiO₂ on Si(001)", "series": ["XPS lines: the O vacancy in a stack of SiO₂ on Si(001), by its depth at interface 2, Si(001) under SiO₂"], "model": "The clean cell has 258 atoms and is 12.2 × 12.2 Å in the plane. It repeats 18 Å of Si and 12 Å of amorphous SiO₂, with no vacuum. In the plane the Si has r²SCAN's lattice constant (a = 5.444 Å). The film is one small, fully bonded network of about 2.3 g/cm³, which stands in for the glass. The channel's atoms with one, two and three bonds to O number 2, 6 and 2 at interface 1, and 4, 5 and 2 at interface 2. The cell is one of 48 networks that were annealed by switching bonds under a model of springs, with six H atoms on chosen sorts of site. The learned potential PET-MAD relaxed the lowest, and r²SCAN chose among eight for a low energy, a clean gap, a small field in the channel and a usual density. The cell was aged until 47 anneals and pushes with PET-MAD proposed nothing that r²SCAN put 0.01 eV lower. r²SCAN then relaxed its atoms and its period. A real interface has many local structures, and this is only one.", "method": "XPS binding energies by ΔSCF in VASP 6.6.1, with plane waves to 420 eV and PAW potentials, in the screened hybrid HSE06, the meta-GGA r²SCAN and the GGA PBEsol, each self-consistent. A binding energy is the total energy with one core electron taken from one atom, less the ground state's, with the atoms held. The valence electrons relax about the hole. The hole is spherical and has no spin, and the other core electrons are frozen, so there are no multiplets, spin–orbit splittings, satellites or widths. The structures were relaxed beforehand in our DFT code's HSE06. The runs have the one k-point (¼, ¼, ¼). The electron leaves the cell, and the hole's periodic images are removed by this study's own solution of Komsa and Pasquarello's model, with the layers' calculated optical permittivities. That leaves a lone hole at its nearest interface, with the thick layer on each side going on for ever, and with any layer of under 8.5 Å between them as it is. No layer has free carriers. The defect has the lowest form that a search found near its site, from starts that were built by rule or proposed by learned potentials. It's named as it was built, and its bonds show what it became. Only a few of the added and near atoms have a hole. Most near ones were picked for a bond to an added atom or for the largest change of their potential in our DFT code, so they aren't typical. Each charge has the spin that a search for lower electronic states found in our DFT code, and keeps it with the hole. Of the charges that stayed at the defect, those given are up to three that HSE06 has lowest as the Fermi level crosses the gap of Si, with the one at its top, and the neutral one of a bare O vacancy. None under −4 was tried, and those over +4 only for some impurities and added protons. The defect's own images are removed by that model too, with static permittivities, and its cell is lined up with the clean stack at the far atoms. The PAW files are H, O and Si_GW. VASP's warning from BRMIX comes once, as a charged cell's run starts from neutral atoms' densities, and is harmless there. Where mixing didn't settle, a run went on by direct minimisation, and any error from FEXCP is that first try's.", "known_errors": "Against measurements, this study's HSE06 values (r²SCAN's at metals) were off on average by 0.32 eV (28.4%) in 55 shifts of atoms at interfaces or defects (with the right sign in 50 of the 51 of 0.3 eV or more), 0.33 eV (12.1%) in 16 shifts between layers (with the right sign in 16 of the 16 of 0.3 eV or more) and 0.42 eV (42% of a typical shift of 1 eV) in 38 lines counted from another element's or from a metal's Fermi level. Our marks are 25% with nine right signs in ten for each of the first two groups, and 0.5 eV for the third. By those, the first misses. Without GeO₂'s values, whose miss led us to change Ge's PAW file, the first group was 0.29 eV (26.6%) off, and the first misses. 49 more measured values have no calculated one. A measured peak's assignment to a bonding is itself often inferred, and some were measured on another shell, as Ga's and Ge's 3d. Of the shifts in the first two groups, Si's 36 were 0.20 eV (10.8%) off; O's 12 were 0.50 eV (32.1%) off. As a test of the frozen core, HSE06's shifts between gas molecules were set against all-electron ΔSCF in PySCF: Si 2p was, on average over 5 shifts, 0.26 eV (12%) too large; O 1s was, on average over 15 shifts, 0.02 eV (1%) off. In r²SCAN, a cell of twice the area moved six shifts in three clean stacks by up to 0.04 eV (4% of a shift of 1 eV), and a 4 × 4 mesh of k-points by up to 0.01. A shift between two layers includes this model's interface dipole. Its error can only be judged from the band offsets, which have the functional's own error too. In our DFT code's HSE06 its barrier for holes from Si into amorphous SiO₂, as a mean over its interfaces, is 0.74 eV (17%) under the median of 4 laboratories' measurements. Over this study's defects the size checks average 0.02, 0.03 and 0.07 eV at charges 0, ±1 and ±2 (about 9, 3 and 6% of the initial-state changes), though far-reaching forms have none. At ±3 and ±4, where few have one, the correction for the defect's images averages 0.4 eV (25%). No higher charge has one, so those are the least sure. ", "conventions": "A shift is positive where the binding energy is higher, and counts from a layer's mean line in the clean stack: Si 2p from that of the Si and O 1s from that of the amorphous SiO₂. A mean line is that of the layer's regular inner atoms, with their mean initial state and the mean screening of up to three of them. A shift's initial-state part is that of the core's Kohn–Sham level in the ground state, and its final-state part is the rest, which comes from how the hole is screened. Each binding energy is calculated as a difference from the same line in a gas, and put on an absolute scale by the measured Si 2p at 107.3 eV in SiH₄ (as given in Ozaki, arXiv:1607.05544, 2016) and O 1s at 539.9 eV in H₂O (as given in Huang, J. Chem. Theory Comput., 20, 7990, 2024). A shift uses no measured value. The valence edge of Si is its bulk's, at the layer's middle in the clean stack, in each functional's own bands, and a crystal's includes spin–orbit coupling. Its distance from this cell's last filled level is our DFT code's, with r²SCAN's for PBEsol. A measurement from the Fermi level is higher by that level's height over the edge. An IAO charge is an atom's charge in our DFT code's intrinsic atomic orbitals, in HSE06, without the hole. Atoms keep their numbers in the clean stack. A depth counts from the plane that divides two layers, which an interface's own atoms can lie on either side of. Both interfaces are Si(001) under SiO₂. Added atoms follow the last. A change is an atom's binding energy with the defect, less its own in the clean stack. Places in Å count from the defect's centre, with z across the layers. A size check is what a cell of twice the area, relaxed again, would add to a line's initial-state part, going by the potential at that atom in our DFT code's HSE06. The values don't include it.", "mean_lines_of_the_clean_stack": [{"line": "Si 2p", "layer": "Si", "inner_atoms": 90, "of_which_a_hole_counts_in_the_mean": 1, "shift_eV": "the zero", "Si 2p binding energy from the valence edge of Si, eV": {"HSE06": 99.15, "r²SCAN": 99.29, "PBEsol": 99.62}, "standard_deviation_of_their_initial_state_shifts_in_PBEsol_eV": 0.07, "slope_of_the_layer's_initial_state_shifts_along_z_in_PBEsol_eV_per_nm": 0.03, "part of the line that is screening by the other layers, in the continuum model, eV": 0.02}, {"line": "Si 2p", "layer": "amorphous SiO₂", "inner_atoms": 23, "of_which_a_hole_counts_in_the_mean": 3, "shift_eV": {"HSE06": 4.09, "r²SCAN": 4.21, "PBEsol": 3.82}, "Si 2p binding energy from the valence edge of Si, eV": {"HSE06": 103.24, "r²SCAN": 103.5, "PBEsol": 103.43}, "standard_deviation_of_their_initial_state_shifts_in_PBEsol_eV": 0.13, "slope_of_the_layer's_initial_state_shifts_along_z_in_PBEsol_eV_per_nm": 0.11, "part of the line that is screening by the other layers, in the continuum model, eV": -0.22}, {"line": "O 1s", "layer": "amorphous SiO₂", "inner_atoms": 42, "of_which_a_hole_counts_in_the_mean": 3, "shift_eV": "the zero", "O 1s binding energy from the valence edge of Si, eV": {"HSE06": 532.3, "r²SCAN": 532.63, "PBEsol": 532.79}, "standard_deviation_of_their_initial_state_shifts_in_PBEsol_eV": 0.1, "slope_of_the_layer's_initial_state_shifts_along_z_in_PBEsol_eV_per_nm": 0.11, "part of the line that is screening by the other layers, in the continuum model, eV": -0.22}], "the_same_atoms_in_the_clean_stack": [{"atom": "Si175", "place": "5.2 Å into the amorphous SiO₂ from interface 2", "bonds_angstrom": {"O228": 1.596, "O186": 1.607, "O246": 1.611, "O244": 1.613}, "iao_charge": 1.84, "Si 2p shift, eV": {"HSE06": 4.01, "r²SCAN": 4.12, "PBEsol": 3.74}, "parts_of_PBEsol's_shift_eV": {"initial_state": 1.35, "final_state": 2.39}}, {"atom": "Si168", "place": "4.2 Å into the amorphous SiO₂ from interface 2", "bonds_angstrom": {"O246": 1.604, "O249": 1.617, "O224": 1.634, "O233": 1.644}, "iao_charge": 1.83, "Si 2p shift, eV": {"HSE06": 4.02, "r²SCAN": 4.12, "PBEsol": 3.74}, "parts_of_PBEsol's_shift_eV": {"initial_state": 1.42, "final_state": 2.32}}, {"atom": "O233", "place": "3.2 Å into the amorphous SiO₂ from interface 2", "bonds_angstrom": {"Si168": 1.644, "Si171": 1.646}, "bond_angles_degrees": [132], "iao_charge": -0.92, "O 1s shift, eV": {"HSE06": -0.17, "r²SCAN": -0.19, "PBEsol": -0.19}, "parts_of_PBEsol's_shift_eV": {"initial_state": 0.07, "final_state": -0.26}}], "with_the_defect": [{"charge": "0", "net_spin_moment_mu_B": 0, "Fermi levels at which our DFT code's HSE06 has it lowest of the charges that stayed at the defect, in eV over the valence edge of Si where that layer comes nearest, in a gap of 1.13 eV": [0.0, 1.13], "place": "5.3 Å into the amorphous SiO₂ from interface 2", "new_bonds_angstrom": {"Si168–Si175": 2.32}, "atoms_with_a_hole": [{"atom": "Si175", "which": "1.4 Å from the defect's centre", "place": "5.1 Å into the amorphous SiO₂ from interface 2", "bonds_angstrom": {"O228": 1.612, "O244": 1.62, "O186": 1.621, "Si168": 2.318}, "iao_charge": 1.43, "Si 2p shift, eV": {"HSE06": 3.28, "r²SCAN": 3.34, "PBEsol": 3.06}, "parts_of_PBEsol's_shift_eV": {"initial_state": 1.06, "final_state": 2.0}, "change_eV": {"HSE06": -0.73, "r²SCAN": -0.78, "PBEsol": -0.68}, "parts_of_PBEsol's_change_eV": {"initial_state": -0.29, "final_state": -0.39}, "size_check_eV": 0.02}, {"atom": "Si168", "which": "1.4 Å from the defect's centre", "place": "4.1 Å into the amorphous SiO₂ from interface 2", "bonds_angstrom": {"O249": 1.639, "O224": 1.65, "O233": 1.657, "Si175": 2.318}, "iao_charge": 1.36, "Si 2p shift, eV": {"HSE06": 3.32, "r²SCAN": 3.38, "PBEsol": 3.09}, "parts_of_PBEsol's_shift_eV": {"initial_state": 1.16, "final_state": 1.93}, "change_eV": {"HSE06": -0.69, "r²SCAN": -0.75, "PBEsol": -0.65}, "parts_of_PBEsol's_change_eV": {"initial_state": -0.26, "final_state": -0.39}, "size_check_eV": 0.01}, {"atom": "O233", "which": "2.7 Å from the defect's centre", "place": "3.1 Å into the amorphous SiO₂ from interface 2", "bonds_angstrom": {"Si171": 1.64, "Si168": 1.657}, "bond_angles_degrees": [134], "iao_charge": -0.91, "O 1s shift, eV": {"HSE06": -0.5, "r²SCAN": -0.52, "PBEsol": -0.49}, "parts_of_PBEsol's_shift_eV": {"initial_state": -0.06, "final_state": -0.43}, "change_eV": {"HSE06": -0.33, "r²SCAN": -0.33, "PBEsol": -0.3}, "parts_of_PBEsol's_change_eV": {"initial_state": -0.12, "final_state": -0.18}, "size_check_eV": -0.01}], "near_atoms_angstrom": {"Si175": [-1.22, 0.55, 0.27], "Si168": [0.8, -0.13, 1.18], "O186": [-1.74, -0.05, -1.14], "O249": [2.26, -0.25, 0.43], "O224": [0.47, -1.64, 1.77], "O244": [-1.15, 2.17, 0.24], "O228": [-2.3, 0.18, 1.4], "O233": [1.03, 1.12, 2.24], "O219": [0.48, 2.34, -1.8], "Si146": [-0.3, 3.19, -0.66], "O223": [-0.1, -3.28, -0.26], "Si154": [-0.21, -3.05, 1.35], "Si162": [-2.02, 0.08, -2.73], "O213": [-0.64, 0.6, -3.44], "Si151": [0.28, 1.93, -3.35], "Si147": [3.69, -0.1, 1.2], "O179": [-1.8, -3.04, 1.61]}, "PBEsol's initial-state changes of the near atoms' lines, with no hole, eV": {"Si175 2p": -0.29, "Si168 2p": -0.26, "O186 1s": 0.05, "O249 1s": 0.0, "O224 1s": 0.01, "O244 1s": -0.01, "O228 1s": -0.08, "O233 1s": -0.12, "O219 1s": 0.08, "Si146 2p": 0.0, "O223 1s": 0.02, "Si154 2p": 0.0, "Si162 2p": 0.1, "O213 1s": 0.01, "Si151 2p": 0.03, "Si147 2p": -0.03, "O179 1s": -0.02}}], "agreement_of_the_functionals_on_the_changes": {"margin": 0.1, "all methods": {"on_each_atom's_sign": {"agree": 3, "disagree": 0}, "on_each_pair's_order": {"agree": 2, "disagree": 0, "too_close_to_tell": 1}}, "r²SCAN against HSE06": {"on_each_atom's_sign": {"agree": 3, "disagree": 0}, "on_each_pair's_order": {"agree": 2, "disagree": 0, "too_close_to_tell": 1}, "mean_difference": -0.0367, "mean_absolute_difference_as_percent_of_the_mean_size": 6.3, "mean_absolute_difference_in_changes_between_atoms_as_percent_of_their_mean_size": 15.0}, "PBEsol against HSE06": {"on_each_atom's_sign": {"agree": 3, "disagree": 0}, "on_each_pair's_order": {"agree": 2, "disagree": 0, "too_close_to_tell": 1}, "mean_difference": 0.04, "mean_absolute_difference_as_percent_of_the_mean_size": 6.9, "mean_absolute_difference_in_changes_between_atoms_as_percent_of_their_mean_size": 5.0}}, "median minutes for one hole on 32 CPUs, with each functional starting from the last one's orbitals": {"PBEsol": 4.8, "r²SCAN": 5.5, "HSE06": 20.6}, "run_times": ["single points of the ground state in VASP, in PBEsol, then r²SCAN, then HSE06, 2 runs (257 to 258 atoms): 2,048 to 2,171 s each on 32 vCPUs (Intel Xeon).", "single points with a core hole in VASP, in PBEsol, then r²SCAN, then HSE06, 13 runs (257 to 258 atoms): 1,119 to 2,900 s each on 32 vCPUs (AMD EPYC, Intel Xeon)."]}